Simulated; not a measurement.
{"formula": "ScMn6AlGe5", "space_group": "P-6m2", "property": "electric field gradients and quadrupole couplings", "method": {"name": "r²SCAN", "program": "dft", "known_error": "In our tests on 74 crystals, none a known magnet or with a U, 83 quadrupole couplings lay typically 10% from the measured ones, but small ones can be far off, and in four salts with nearly degenerate d orbitals Fe's Mössbauer splittings were mostly 1.6 to 3 times too large."}, "notes": ["The gradients are for atoms at rest. Vzz is the tensor's principal value of largest size. A coupling is the size of eQVzz/h, for the isotope's tabulated quadrupole moment Q (Stone, IAEA, INDC(NDS)-0833, 2021). A site's number counts its element's sites in the structure's order.", "The remaining notes are on the crystal's structure and ground state.", "r²SCAN can give a metal moments that are too large, or that the real one lacks, and can choose the wrong order.", "r²SCAN's large moments on Mn made several metals' volumes over 5% too large in our tests."], "caution": "The crystal's structure or ground state is in some doubt; see the notes after the results.", "values": {"sites": {"Sc": {"Vzz_1e21_V_per_m2": -0.36, "asymmetry": 0.13, "isotope": "45Sc", "quadrupole_coupling_size_MHz": 1.93, "highest_NQR_line_MHz": 0.413}, "Mn": {"Vzz_1e21_V_per_m2": -5.51, "asymmetry": 0.48, "isotope": "55Mn", "quadrupole_coupling_size_MHz": 43.9, "highest_NQR_line_MHz": 12.6}, "Al": {"Vzz_1e21_V_per_m2": -5.25, "asymmetry": 0.0, "Vzz_axis": "along c", "isotope": "27Al", "quadrupole_coupling_size_MHz": 18.6, "highest_NQR_line_MHz": 5.58}, "Ge1": {"Vzz_1e21_V_per_m2": -10.2, "asymmetry": 0.36, "isotope": "73Ge", "quadrupole_coupling_size_MHz": 48.2, "highest_NQR_line_MHz": 7.95}, "Ge2": {"Vzz_1e21_V_per_m2": -12.9, "asymmetry": 0.11, "isotope": "73Ge", "quadrupole_coupling_size_MHz": 61.1, "highest_NQR_line_MHz": 10.2}, "Ge3": {"Vzz_1e21_V_per_m2": -12.9, "asymmetry": 0.35, "isotope": "73Ge", "quadrupole_coupling_size_MHz": 61.0, "highest_NQR_line_MHz": 10.1}, "Ge4": {"Vzz_1e21_V_per_m2": 2.17, "asymmetry": 0.64, "isotope": "73Ge", "quadrupole_coupling_size_MHz": 10.3, "highest_NQR_line_MHz": 1.66}}}, "structure": {"cell": {"a": 5.157, "c": 8.246}, "sites": [["Sc", "1a", 0, 0, 0], ["Mn", "6n", 0.5009, 0.4991, 0.2474], ["Al", "1d", "1/3", "2/3", 0.5], ["Ge", "1c", "1/3", "2/3", 0], ["Ge", "1e", "2/3", "1/3", 0], ["Ge", "1f", "2/3", "1/3", 0.5], ["Ge", "2g", 0, 0, 0.341]], "relaxed_in": "r²SCAN", "starting_structure": "a calculated one, made by putting other elements into a structure from the Materials Project or the Crystallography Open Database and relaxing it with the learned potential PET-OMat"}, "ground_state": {"method": "r²SCAN", "program": "dft", "energy_above_hull_meV_per_atom": 26, "magnetic_order": "antiferromagnetic"}, "notes_on_the_results": {"notes": ["By Löwdin's projections, Al's p orbital along the axis of Vzz holds 0.98 electrons, and the two across it 0.64 each on average. These counts move charge from anions to cations, so they compare only between sites with like neighbours, and to about 0.03 electron. In our tests such counts followed large changes of a gradient, but not always those of about 10%.", "At Sc, Mn, Ge1, Ge2, Ge3 and Ge4, a coarser mesh of k-points may change the gradient by up to a quarter, or by 0.04 × 10²¹ V/m² where it is small.", "The gradients are those of the magnetic state, whose order, uneven filling of the orbitals or slight distortion can give a site a gradient or an asymmetry that the structure's symmetry forbids. Where it makes a site's atoms differ, the largest is given. Vzz runs from −5.51 to −4.82 at Mn. An NQR line leaves out the hyperfine field of that order, which would split it.", "The remaining notes are on the crystal's structure and ground state.", "In its magnetic order, a distortion shifts atoms by up to 0.09 Å, which is averaged out in the structure that is given."]}, "run_times": {"this_property": ["r²SCAN single point with electric field gradients, 2 runs (26 atoms, spin-polarised): 71 s (135 k-points) and 1.8 min (300 k-points) on 16 vCPUs (AMD EPYC).", "r²SCAN single point (26 atoms, 300 k-points, spin-polarised): 2.4 min on 16 vCPUs (AMD EPYC).", "Together these used 86 vCPU-minutes."]}}